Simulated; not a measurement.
{"formula": "Sc4RhZn2Ga", "space_group": "R-3m", "property": "plasma frequency and Fermi velocity", "method": {"name": "r²SCAN", "program": "The DFT code and BoltzTraP2 26.3.1", "known_error": "In our tests on 28 metals, its plasma frequencies missed the measured ones by 13% in the median and were mostly too high, most of all in the magnets Fe and FeSn, at 1.7 and 2.6 times the measured."}, "notes": ["BoltzTraP2 interpolated the bands from 396 irreducible k-points. The sums over the Fermi surface are at 300 K, without spin–orbit coupling. The plasma frequency is Drude's, unscreened. All electrons are taken to have one mean free path λ, which isn't calculated. Correlations that make electrons heavier are left out."], "values": {"plasma_frequency_eV": 3.44, "rms_fermi_velocity_1e5_m_per_s": 3.8, "resistivity_times_mean_free_path_1e-16_ohm_m2": 16.7, "lowest_plasma_frequency_eV": 3.2, "highest_plasma_frequency_eV": 3.56, "resistivity_times_mean_free_path_along_best_axis_1e-16_ohm_m2": 15.6, "resistivity_times_mean_free_path_along_worst_axis_1e-16_ohm_m2": 19.3}, "structure": {"cell": {"a": 4.668, "c": 22.839}, "sites": [["Sc", "6c", 0, 0, 0.1222], ["Sc", "6c", 0, 0, 0.3727], ["Rh", "3a", 0, 0, 0], ["Zn", "6c", 0, 0, 0.2497], ["Ga", "3b", 0, 0, 0.5]], "relaxed_in": "r²SCAN", "starting_structure": "a calculated one from the Alexandria database"}, "ground_state": {"method": "r²SCAN", "program": "dft", "energy_above_hull_meV_per_atom": 5, "magnetic_order": "none"}, "notes_on_the_results": {"notes": ["The plasma frequency is 3.56 eV in the ab plane and 3.20 along c, with a root mean square of 3.44. On their own k-mesh, these sums have 0.56 states per eV and atom at the Fermi level.", "The resistivity times λ is 15.6 × 10⁻¹⁶ Ω m² in the ab plane and 19.3 along c, with a harmonic mean of 16.7."]}, "run_times": {"this_property": ["r²SCAN single point with band energies, 2 runs (8 atoms, 338 k-points): 13 s (bands at 58 k-points) and 18 s (bands at 144 k-points) on 4 vCPUs (AMD EPYC).", "r²SCAN single point with band energies, 3 runs (8 atoms, 338 k-points): from 11 s (bands at 320 k-points) to 14 s (bands at 396 k-points) on 16 vCPUs (AMD EPYC), summing to 39 s.", "BoltzTraP2, band interpolation and Boltzmann transport, 3 runs (8 atoms, 5 bands): from 3 s (58 irreducible k-points) to 4 s (396 irreducible k-points) on 4 vCPUs (AMD EPYC), summing to 11 s.", "Together these used 13 vCPU-minutes."]}}